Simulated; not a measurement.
{"formula": "BiGa2AlS6", "space_group": "C2/c", "property": "Bader charges", "method": {"name": "r²SCAN, with Bader's analysis of the density", "program": "our DFT code", "known_error": "In our tests on over 100 crystals, our DFT code's and VASP's mean charges of an element differed by 0.01 e in the median, and by about 0.3 e at most, in perchlorates, where our DFT code's match a calculation with all the electrons."}, "notes": ["Sites are numbered by element in the order of the structure's list, and are given only where an element's atoms differ by 0.05 e or more.", "A Bader charge is not an oxidation state: in a salt it's usually smaller, and in an alloy it also counts how the atoms share the space.", "Our own script averages the atoms' charges, and gives any maximum of the density on a bond between two like atoms of a non-metal or metalloid to those atoms.", "The values leave out spin–orbit coupling.", "The remaining notes are on the crystal's structure and ground state.", "Without spin–orbit coupling, the gap in r²SCAN of a compound of Pb, Bi or Po can be far wider than the real one, as it is in PbTe and Bi₂Te₃.", "With spin–orbit coupling a gap in r²SCAN is usually too narrow, so it needn't be nearer the real one than the gap without."], "values": {"mean_charges_e": {"Bi": 1.45, "Ga": 1.35, "Al": 2.33, "S": -1.08}, "charges_of_unlike_sites_e": {"S1": -1.15, "S2": -1.17, "S3": -0.92}, "mean_basin_volumes_Å3": {"Bi": 22.4, "Ga": 12.8, "Al": 5.8, "S": 30.0}}, "structure": {"cell": {"a": 12.524, "b": 11.605, "c": 6.916, "beta": 111.25}, "sites": [["Bi", "4e", 0, 0.1234, 0.25], ["Ga", "8f", 0.174, 0.4332, 0.2008], ["Al", "4e", 0, 0.7997, 0.25], ["S", "8f", 0.118, 0.0722, 0.668], ["S", "8f", 0.1269, 0.2529, 0.059], ["S", "8f", 0.1342, 0.4145, 0.492]], "relaxed_in": "r²SCAN", "starting_structure": "a calculated one from the Alexandria database"}, "ground_state": {"method": "r²SCAN", "program": "our DFT code", "energy_above_hull_meV_per_atom": 107, "magnetic_order": "none"}, "run_times": {"this_property": ["Our DFT code, r²SCAN single point with Bader charges (20 atoms, 90 k-points): 14 s on 16 vCPUs (AMD EPYC)."]}}